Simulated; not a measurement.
{"formula": "Zr2Fe3Si", "space_group": "P6_3/mmc", "property": "dilute substitutional solute", "of": {"solute": "Ba"}, "method": {"name": "r²SCAN supercell, relaxed in a fixed cell and corrected for its strain", "program": "dft", "known_error": "In pure non-magnetic metals, plain r²SCAN missed 22 measured heats of solution by 0.13 eV on average and up to 0.5, 32 changes of volume by 0.6 Å³ and up to 3.8, with transition metals' the worst, and 18 bindings with a vacancy by 0.07 eV and up to 0.2, and all three heats at saturation were 0.3 to 0.7 eV too high; no compound was checked; no magnet was checked in this functional."}, "notes": ["The remaining notes are on the crystal's structure and ground state.", "r²SCAN can give a metal moments that are too large, or that the real one lacks, and can choose the wrong order."], "structure": {"cell": {"a": 4.982, "c": 8.166}, "sites": [["Zr", "4f", "1/3", "2/3", 0.0631], ["Fe", "6h", 0.8307, 0.6614, 0.25], ["Si", "2a", 0, 0, 0]], "relaxed_in": "r²SCAN", "starting_structure": "a calculated one from the Materials Project"}, "values": {"replaces": "Zr", "heat_of_solution_from_its_element_eV": 4.07, "chemical_potential_of_the_replaced_atom_for_that_heat_from_its_element_eV": -0.58, "heat_of_solution_at_saturation_eV": 4.07, "change_of_volume_Å3_per_solute_atom": 11.4}, "ground_state": {"method": "r²SCAN", "program": "dft", "energy_above_hull_meV_per_atom": 0, "magnetic_order": "ferrimagnetic"}, "notes_on_the_results": {"notes": ["One atom of Ba took the place of one of Zr or Si or Fe in a ferrimagnetic supercell of 48 atoms that repeats every 9.6 Å, and the atoms were relaxed in the fixed cell. Each of three unlike sites was calculated.", "Its heat of solution on Zr is 4.07 eV, counted from bcc Ba (space group Im-3m). That is for the growth of the host that favours the solute most, with a chemical potential, counted from the element at 0 K, of −0.58 eV for Zr, in equilibrium with solid ZrFeSi from the Materials Project and solid ZrFe₅ (structure by analogy). The heat would be 5.66 eV on Si and 6.11 eV on Fe, in the growth that favours each. So those differences needn't be site preferences. The Ba prefers the site of Zr to that of Si by 1.68 eV where the host is grown poorest in Zr, and the site of Zr to that of Si by 1.49 eV where it is poorest in Si or Fe. None of the compounds of Ba that were calculated would form first in that growth, so the heat at saturation is the same. The higher the heat at saturation, the less dissolves.", "With the Ba on Zr, relaxing moves the nearest atoms: 9 Fe by 0.06 Å outwards on average; 3 Si by 0.12 Å outwards; 4 Zr by 0.01 Å outwards on average. The Ba ends 0.06 Å off the site, and as nearest neighbours has 9 Fe at 2.96 to 3.02 Å, 4 Zr at 3.02 to 3.08 Å and 3 Si at 3.06 Å. By the cell's stress and the host's bulk modulus, each atom of Ba would swell the crystal by 11.4 Å³, or 78% of a mean atom's volume. For the fixed cell's strain, 0.06 eV has been taken off its energy there. For a large misfit, larger cells changed the heats by up to 0.2 eV in our three tests, and may change them by more. The Ba has next to no moment. It changes the crystal's net moment by +2.57 μB.", "On Si the Ba would change the volume by +17.9 Å³, and has 6 Fe at 2.66 Å and 6 Zr at 3.04 Å. On Fe it would change the volume by +18.5 Å³, and has 4 Fe at 2.38 to 2.86 Å, 2 Si at 2.89 Å and 6 Zr at 2.93 to 3.03 Å.", "No site between the atoms was calculated. Each cell was relaxed again after the Ba had been pushed 0.3 Å off its place, so that no symmetry could hold it. That gained no more than 0.02 eV. A lower form may still have been missed. Zero-point motion and the entropy of vibrations are left out."]}, "run_times": {"this_property": ["Choice of a supercell: 3 s on 16 vCPUs (AMD EPYC).", "r²SCAN single point (12 atoms, 864 k-points, spin-polarised): 66 s on 4 vCPUs (AMD EPYC 9R45).", "r²SCAN single point, 5 runs (spin-polarised): from 27 s (12 atoms, 864 k-points) to 5.3 min (48 atoms, 6×6×6 k-mesh) on 16 vCPUs (AMD EPYC), summing to 13 min.", "r²SCAN relaxation in a fixed cell, 9 runs (48 atoms, 3×3×3 k-mesh, spin-polarised): from 45 s (4 steps) to 3.0 min (6 steps) on 16 vCPUs (AMD EPYC), summing to 16 min.", "Together these used 7.7 vCPU-hours.", "Its runs, timed or not, include those on the perfect crystal, but not any shared ones behind its elements' energies and its competing phases."]}}